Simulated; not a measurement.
{"conductor": "PtAl (B20)", "space_group": "P2_13 (198)", "shape": "a free-standing wire along [110]", "atoms_in_the_bare_cut's_repeat": "Al42Pt42", "nominal_diameter_nm_at_r²SCAN's_lattice": 1.5, "series": ["The wires of PtAl (B20) along [110]"], "about": "The ballistic conductance counts the channels that are open along the current, with the atoms at rest. It's the most that this perfect periodic structure could pass, with ideal contacts, and isn't a resistivity: a real line conducts far less once it's longer than a mean free path, and roughness can scatter its surface's states most.", "method": "Plane-wave PAW DFT in VASP, in r²SCAN, PBEsol and RPBE, at 450 eV, with the datasets Al and Pt, about 11 Å of vacuum and no dipole correction. The structure is r²SCAN's, and in PBEsol and RPBE it's scaled evenly to that method's own bulk volume, without being relaxed again. The self-consistent run, which gives the work function, has a Gaussian smearing of 0.06 eV, and k-points that span 60 Å or more. In its fixed potential we took the bands and their slopes at 36 k-points in r²SCAN, on a mesh that is 3 times as fine near the Fermi level. Our own script then continued each level linearly across its cell of that mesh, found the chemical potential at 300 K, and averaged the number of open channels over the electrons' energies. The bulk's values are calculated likewise, along the same direction. The nominal diameter and cross-section are those of a cylinder that holds the conductor's atoms at the bulk's mean volume for an atom. The excess energy is at 0 K, over as much of the bulk crystal as its atoms make. 1 fΩ m² is 10⁻¹⁵ Ω m², and one quantum is 77.5 µS.", "structure_found_by": "Of the round cuts of about this diameter through the crystal, we took the one that breaks the fewest bonds for its girth and keeps near the formula, by a count of bonds and not by DFT. It keeps r²SCAN's bulk lattice along its axis, in the shortest repeat. PBEsol relaxed all its atoms, both as cut and from a shaken start with no symmetry. The shaken one ended no lower, to within 20 meV, so r²SCAN then relaxed the other. Longer repeats and other packings weren't searched, so it needn't be the lowest form, and a real wire might reconstruct or break up. r²SCAN's relaxation has 0.1 eV of smearing, and k-points that span 40 Å or more. With those it also tried a start with parallel moments and one with mixed signs. The cell is 0.037 eV lower with moments, so it was relaxed again with them, and the other methods start from those. Each method's final run also started from larger moments, whose state is taken, with no further relaxation, if it's over 3 meV lower. Another magnetic order may be lower still.", "tests": "Our sums gave free electrons' exact conductance within 1% in one, two and three dimensions, but they can miscount at a node or a small gap, usually upwards, unless the mesh there is very fine. Several metals' bulk conductances are within about 1% of those that a second code, our DFT code, gave by another method, and CoSi's and CuAl2's within 3%. A finer mesh moved most tested bulks' by at most about 1%. In six wires, of Cu, Ru, Mo, NiAl, CoSi and NbAs, a cutoff of 600 eV, 5 Å more vacuum or denser k-points in the self-consistent run moved r²SCAN's conductance by at most 1.3%, its excess energy by 0.2% and its work function by 0.09 eV (2%). Two other settings matter more. ", "lab_check": "The conductance hasn't been checked against measurements. The work functions missed our check, on 24 clean faces of ten elements, in films of 1.5 nm or more, against Derry, Kern and Worth's recommended values (as arXiv:1902.07811 quotes them). On average r²SCAN's were 0.28 eV (5.9%) off, PBEsol's 0.20 eV (4.2%) and RPBE's 0.41 eV (8.7%), mostly too low, where our mark was 5%. Their changes between faces were 38 to 43% off, against a mark of 35%, though about 89% had the right sign.", "doubts": ["Some of these results are doubtful; see the notes after them."], "results": {"r²SCAN": {"ballistic_conductance_along": {"[110]": {"in_quanta_of_2e2_over_h": 4.59, "per_area_of_the_cross_section_per_fOhm_m2": 0.201, "the_bulk's_per_fOhm_m2": 0.196, "over_the_bulk's": 1.03, "quanta_with_the_chemical_potential_shifted_by_eV": {"-0.2": 3.8, "-0.1": 3.86, "+0.1": 4.28, "+0.2": 3.15}, "percent_in_the_up_spin": 54, "conductivity_over_the_bulk's_if_all_states_had_one_lifetime": 0.414}}, "density_of_states_at_the_chemical_potential_per_eV_and_atom_of_the_conductor": 0.319, "the_bulk's_density_of_states": 0.136, "work_function_eV": 4.6, "excess_energy_eV_per_atom": 0.49, "excess_energy_per_nominal_surface_J_m2": 2.03, "moments_in_the_atoms'_spheres_muB": {"least": -0.01, "most": 0.14, "sum": 0.21}}, "PBEsol": {"lengths_scaled_by": 0.9981, "ballistic_conductance_along": {"[110]": {"in_quanta_of_2e2_over_h": 4.32, "per_area_of_the_cross_section_per_fOhm_m2": 0.19, "the_bulk's_per_fOhm_m2": 0.203, "over_the_bulk's": 0.94, "quanta_with_the_chemical_potential_shifted_by_eV": {"-0.2": 4.28, "-0.1": 4.0, "+0.1": 4.26, "+0.2": 3.0}, "conductivity_over_the_bulk's_if_all_states_had_one_lifetime": 0.364}}, "density_of_states_at_the_chemical_potential_per_eV_and_atom_of_the_conductor": 0.342, "the_bulk's_density_of_states": 0.149, "work_function_eV": 4.62, "excess_energy_eV_per_atom": 0.511, "excess_energy_per_nominal_surface_J_m2": 2.12, "moments_in_the_atoms'_spheres_muB": "none"}, "RPBE": {"lengths_scaled_by": 1.0133, "ballistic_conductance_along": {"[110]": {"in_quanta_of_2e2_over_h": 4.53, "per_area_of_the_cross_section_per_fOhm_m2": 0.194, "the_bulk's_per_fOhm_m2": 0.226, "over_the_bulk's": 0.857, "quanta_with_the_chemical_potential_shifted_by_eV": {"-0.2": 4.3, "-0.1": 3.85, "+0.1": 4.25, "+0.2": 3.05}, "percent_in_the_up_spin": 52, "conductivity_over_the_bulk's_if_all_states_had_one_lifetime": 0.361}}, "density_of_states_at_the_chemical_potential_per_eV_and_atom_of_the_conductor": 0.346, "the_bulk's_density_of_states": 0.185, "work_function_eV": 4.45, "excess_energy_eV_per_atom": 0.407, "excess_energy_per_nominal_surface_J_m2": 1.64, "moments_in_the_atoms'_spheres_muB": {"least": 0.0, "most": 0.08, "sum": 0.15}}}, "agreement_on_the_conductance_per_area": {"[110]": {"range_across_methods_as_percent_of_their_mean": 6, "it_is": "within 3% of the bulk's in at least one method"}}, "inside_the_wire": {"about": "In r²SCAN. The shares of the conductance along [110] weigh each state by its projections on the atoms' spheres, which favour d orbitals.", "a_bond_joins_atoms_of_the_ideal_cut_within_A": 3.12, "percent_of_the_bulk's_bonds_lost": 18, "mean_change_in_a_bond's_length_percent": -0.9, "widest_distance_across_between_nuclei_A": 13.9, "percent_of_atoms_that_lost_a_bond": 57, "percent_of_the_conductance_on_those": 64}, "structure_in_r²SCAN": {"repeat_A": [[6.8977, 0.0, 0.0]], "currents'_directions": {"[110]": [1.0, 0.0, 0.0]}, "atoms_A": [["Pt", 1.074, 6.359, 10.315], ["Al", 5.819, 6.362, 11.85], ["Pt", 3.451, 7.468, 11.867], ["Al", 3.427, 5.32, 10.312], ["Al", 1.718, 5.689, 12.715], ["Pt", 5.168, 7.026, 9.426], ["Al", 6.222, 4.684, 9.437], ["Al", 2.8, 8.088, 9.45], ["Pt", 4.071, 4.643, 12.718], ["Pt", 0.649, 8.081, 12.724], ["Al", -0.03, 8.711, 10.313], ["Pt", -0.024, 3.971, 11.831], ["Pt", 5.172, 6.998, 14.272], ["Pt", 1.739, 3.579, 9.371], ["Al", 5.143, 9.19, 12.764], ["Al", 1.735, 5.719, 7.873], ["Pt", 4.541, 9.867, 10.324], ["Pt", 4.489, 2.995, 10.261], ["Al", 2.424, 9.825, 11.847], ["Al", 2.354, 2.863, 11.787], ["Pt", 4.094, 4.67, 7.883], ["Pt", 0.667, 8.069, 7.901], ["Al", 6.204, 4.626, 14.271], ["Al", 2.795, 8.113, 14.269], ["Al", 5.847, 6.401, 6.973], ["Pt", 1.09, 6.334, 15.086], ["Pt", 1.699, 3.549, 14.207], ["Al", 5.197, 9.156, 7.924], ["Al", 3.438, 5.321, 15.143], ["Pt", 3.43, 7.391, 7.097], ["Al", 5.118, 2.312, 12.685], ["Pt", 1.705, 10.349, 9.428], ["Pt", 0.016, 10.768, 11.811], ["Al", -0.026, 1.935, 10.24], ["Al", -0.003, 8.659, 15.082], ["Pt", -0.02, 4.08, 7.089], ["Al", 5.194, 2.222, 7.852], ["Pt", 1.753, 10.652, 14.182], ["Al", 2.373, 9.857, 6.841], ["Al", 2.394, 2.913, 6.908], ["Pt", 4.436, 9.863, 15.206], ["Pt", 4.416, 2.902, 15.178], ["Al", 2.807, 1.097, 9.323], ["Al", 6.218, 11.586, 9.249], ["Pt", 0.712, 1.172, 12.818], ["Pt", 4.229, 11.798, 12.586], ["Pt", 1.168, 6.493, 5.439], ["Al", 5.77, 6.304, 16.792], ["Pt", 3.407, 7.487, 16.721], ["Al", 3.524, 5.32, 5.283], ["Al", 3.429, 12.277, 10.154], ["Pt", 3.385, 0.525, 11.713], ["Pt", 0.648, 1.262, 7.827], ["Pt", 4.094, 11.469, 7.846], ["Al", 2.838, 1.135, 14.145], ["Al", 6.24, 11.471, 14.234], ["Pt", -0.078, 3.964, 16.602], ["Pt", 0.023, 10.782, 6.929], ["Al", 0.058, 8.788, 5.338], ["Al", -0.141, 1.869, 15.122], ["Pt", 5.219, 0.248, 9.463], ["Al", 1.847, 12.587, 12.472], ["Al", 1.698, 5.637, 17.507], ["Pt", 5.271, 7.011, 4.634], ["Pt", 4.589, 9.702, 5.621], ["Pt", 4.602, 3.038, 5.5], ["Al", 2.298, 9.772, 16.665], ["Al", 2.271, 3.086, 16.657], ["Al", 6.258, 4.74, 4.624], ["Al", 2.957, 8.064, 4.651], ["Pt", 3.983, 4.67, 17.433], ["Pt", 0.646, 7.946, 17.459], ["Pt", 0.978, -0.221, 10.374], ["Pt", 1.029, 13.092, 10.215], ["Al", 5.911, 13.243, 11.574], ["Al", 5.795, -0.426, 11.789], ["Pt", 5.144, 0.338, 14.03], ["Al", 1.754, 12.403, 7.876], ["Al", 5.274, 8.953, 17.448], ["Pt", 1.67, 3.701, 4.705], ["Al", 3.554, 12.185, 14.969], ["Pt", 3.458, 0.755, 7.024], ["Pt", 0.001, 10.587, 16.484], ["Al", 0.007, 2.012, 5.509]], "their_moments_muB": [-0.01, 0.0, 0.0, 0.0, 0.0, 0.0, 0.0, 0.0, 0.0, -0.01, 0.0, 0.0, 0.0, 0.0, 0.0, 0.0, 0.0, 0.0, 0.0, 0.0, 0.0, 0.0, 0.0, 0.0, 0.0, 0.0, 0.0, 0.0, 0.0, 0.0, 0.0, 0.0, 0.01, 0.0, 0.0, 0.0, 0.0, 0.02, 0.0, 0.0, 0.03, 0.0, 0.0, 0.0, 0.0, 0.03, 0.0, 0.0, 0.0, 0.0, 0.0, 0.0, 0.0, 0.0, 0.0, 0.0, 0.0, 0.0, 0.0, 0.0, 0.0, 0.0, 0.0, 0.0, 0.0, 0.0, 0.0, 0.0, 0.0, 0.0, 0.0, 0.0, 0.0, 0.0, 0.0, 0.0, 0.0, 0.0, 0.0, 0.0, 0.13, 0.0, 0.0, 0.0]}, "notes_on_the_results": {"doubts": ["It has moments in r²SCAN, unlike the bulk in these runs. r²SCAN tends to overestimate a metal's moments, so they may be too large or spurious.", "The methods differ by over half on the largest moment, which is part of their spread."]}, "run_times": ["r²SCAN relaxation of a bulk crystal, in VASP, 2 runs (8 atoms): 48 to 188 s each on 16 vCPUs (AMD EPYC).", "r²SCAN bands of a bulk crystal, in VASP (8 atoms): 1,477 s on 32 vCPUs (AMD EPYC).", "PBEsol relaxation of a bulk crystal, in VASP, 2 runs (8 atoms): 23 to 57 s each on 16 vCPUs (AMD EPYC, Intel Xeon).", "PBEsol bands of a bulk crystal, in VASP (8 atoms): 867 s on 32 vCPUs (Intel Xeon).", "RPBE relaxation of a bulk crystal, in VASP, 2 runs (8 atoms): 16 to 48 s each on 16 vCPUs (Intel Xeon).", "RPBE bands of a bulk crystal, in VASP (8 atoms): 452 s on 32 vCPUs (AMD EPYC).", "PBEsol relaxation of a wire, in VASP, 2 runs (84 atoms): 6,415 to 9,081 s each on 32 vCPUs (AMD EPYC, Intel Xeon).", "r²SCAN relaxation of a wire, in VASP, 2 runs (84 atoms): 4,192 to 9,092 s each on 32 vCPUs (AMD EPYC, Intel Xeon).", "r²SCAN single point of a wire, in VASP, 3 runs (84 atoms): 3,709 to 9,406 s each on 32 vCPUs (AMD EPYC, Intel Xeon).", "r²SCAN bands of a wire, in VASP (84 atoms): 26,900 s on 32 vCPUs (AMD EPYC).", "r²SCAN single point of a bulk crystal, in VASP (8 atoms): 697 s on 16 vCPUs (AMD EPYC).", "PBEsol bands of a wire, in VASP (84 atoms): 26,675 s on 32 vCPUs (AMD EPYC).", "PBEsol single point of a wire, in VASP (84 atoms): 2,975 s on 32 vCPUs (AMD EPYC).", "PBEsol single point of a bulk crystal, in VASP (8 atoms): 498 s on 16 vCPUs (Intel Xeon).", "RPBE bands of a wire, in VASP (84 atoms): 23,421 s on 32 vCPUs (Intel Xeon).", "RPBE single point of a wire, in VASP (84 atoms): 3,021 s on 32 vCPUs (AMD EPYC).", "RPBE single point of a bulk crystal, in VASP (8 atoms): 300 s on 16 vCPUs (AMD EPYC)."]}